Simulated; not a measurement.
{"formula": "CaY2Te2Se2", "space_group": "P2/m", "property": "effective masses", "method": {"name": "r²SCAN+rVV10 without spin–orbit coupling or phonons, as the bare bands' conductivity masses, averaged over each edge's carriers at 300 K", "program": "The DFT code and BoltzTraP2 26.3.1", "known_error": "In our tests against HSE06 with spin–orbit coupling, r²SCAN's mean masses were 8% off for the electrons of 12 semiconductors and 13% off for the holes of nine, which were mostly too light."}, "notes": ["A carrier's mass is the harmonic mean over directions.", "The distance to the next band is the least at one k-point, among the states within 0.1 eV of the edge.", "Spin–orbit coupling on its heavy atoms can change the masses markedly.", "Coordinates of k are in the reciprocal axes of the conventional cell.", "The remaining notes are on the crystal's structure and ground state.", "The gap in r²SCAN+rVV10 is typically 20 to 30% too narrow, by our tests.", "With spin–orbit coupling a gap in r²SCAN+rVV10 is usually too narrow, so it needn't be nearer the real one than the gap without."], "values": {"electron_mass_mₑ": 0.4, "electron_masses_by_direction_mₑ": {"along b": 0.33, "at 6° from [101]": 0.34, "at 6° from [10−1]": 0.65}, "electron_density_of_states_mass_mₑ": 0.76, "effective_density_of_conduction_states_at_300_K_per_cm3": 1.7e+19, "conduction_bottom_at": "zone-boundary point k = (0.5, 0.5, −0.5)", "distance_to_the_next_conduction_band_eV": 0.39, "hole_mass_mₑ": 0.65, "hole_masses_by_direction_mₑ": {"at 3° from a": 0.47, "along b": 0.64, "at 3° from the normal to the ab plane": 1.1}, "hole_density_of_states_mass_mₑ": 1.3, "effective_density_of_valence_states_at_300_K_per_cm3": 3.9e+19, "valence_top_at": "Γ", "distance_to_the_next_valence_band_eV": 0.0}, "structure": {"cell": {"a": 7.185, "b": 4.284, "c": 7.276, "beta": 102.63}, "sites": [["Ca", "1a", 0, 0, 0], ["Y", "1f", 0, 0.5, 0.5], ["Y", "1g", 0.5, 0, 0.5], ["Te", "2n", 0.2821, 0.5, 0.2316], ["Se", "2m", 0.2153, 0, 0.7095]], "relaxed_in": "r²SCAN+rVV10", "starting_structure": "a calculated one, made by putting other elements into a structure from the Materials Project or the Crystallography Open Database and relaxing it with the learned potential PET-OMat"}, "ground_state": {"method": "r²SCAN+rVV10", "program": "dft", "energy_above_hull_meV_per_atom": 23, "magnetic_order": "none"}, "notes_on_the_results": {"notes": ["The conduction band comes within 0.02 eV of its bottom at Γ too."]}, "run_times": {"this_property": ["r²SCAN+rVV10 single point with band energies (7 atoms, 48 k-points, bands at 75 k-points): 19 s on 4 vCPUs (AMD EPYC).", "r²SCAN+rVV10 single point with band energies, 4 runs (7 atoms, 48 k-points): from 9 s (bands at 258 k-points) to 15 s (bands at 320 k-points) on 16 vCPUs (AMD EPYC), summing to 50 s.", "BoltzTraP2, band interpolation and Boltzmann transport (7 atoms, 5 bands, 577 irreducible k-points): 5 s on 4 vCPUs (AMD EPYC).", "Together these used 15 vCPU-minutes."]}}